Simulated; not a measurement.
{"formula": "La2CoGeN", "space_group": "P2_1/m", "property": "Bader charges", "method": {"name": "r²SCAN, with Bader's analysis of the density", "program": "our DFT code", "known_error": "In our tests on over 100 crystals, our DFT code's and VASP's mean charges of an element differed by 0.01 e in the median, and by about 0.3 e at most, in perchlorates, where our DFT code's match a calculation with all the electrons."}, "notes": ["A Bader charge is not an oxidation state: in a salt it's usually smaller, and in an alloy it also counts how the atoms share the space.", "Our own script averages the atoms' charges, and gives any maximum of the density on a bond between two like atoms of a non-metal or metalloid to those atoms.", "Electrons between the atoms, as in an electride, count as an atom's unless the density has a maximum there.", "The remaining notes are on the crystal's structure and ground state.", "r²SCAN can give a metal moments that are too large, or that the real one lacks, and can choose the wrong order.", "r²SCAN puts the magnetic metals Cr, Fe and Co too low in energy beside many of their compounds, so this crystal's energy above the hull may be too high."], "structure": {"cell": {"a": 6.504, "b": 3.995, "c": 8.535, "beta": 108.97}, "sites": [["La", "2e", 0.2151, 0.25, 0.3886], ["La", "2e", 0.2197, 0.25, 0.9637], ["Co", "2e", 0.5313, 0.25, 0.7521], ["Ge", "2e", 0.6789, 0.25, 0.3019], ["N", "2e", 0.8292, 0.25, 0.8323]], "relaxed_in": "r²SCAN", "starting_structure": "a calculated one from the Alexandria database"}, "values": {"mean_charges_e": {"La": 1.56, "Co": -0.22, "Ge": -1.24, "N": -1.66}, "mean_basin_volumes_Å3": {"La": 22.5, "Co": 16.0, "Ge": 28.7, "N": 15.1}}, "ground_state": {"method": "r²SCAN", "program": "our DFT code", "energy_above_hull_meV_per_atom": 90, "magnetic_order": "ferromagnetic"}, "run_times": {"this_property": ["Our DFT code, r²SCAN single point with Bader charges (10 atoms, 432 k-points, spin-polarised): 80 s on 16 vCPUs (AMD EPYC)."]}}